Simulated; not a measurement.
{"formula": "W3PdB3", "space_group": "Cmcm", "property": "relaxed structure and formation energy", "method": {"name": "r²SCAN", "program": "our DFT code", "known_error": "On alloys and other crystals with few anions or none in our tests, it missed measured formation enthalpies by 0.05 eV per atom and volumes by 1.5% on average. Its competing phases and elements may have used any of our builds. Put on one zero, their energies agreed within 0.13 meV per atom in nine of ten, but about one magnetic run in fifty ended in another state."}, "notes": ["A learned potential took the relaxation's first steps, and DFT finished it. No distortion of lower symmetry was looked for, except any that an order of spins or orbitals brings, so the crystal may be unstable against one.", "The values with spin–orbit coupling rest on a further run, with no atom moved. All the others leave it out. In our tests on six compounds, our DFT code and VASP differed by 0.01 eV per atom on average in the coupling's effect on the formation energy.", "The hull is built from a list of measured and predicted phases of these elements, in the same method. Most of those were relaxed by a learned potential and then loosely by DFT, which in a few left the potential's cell as it was.", "In our tests the cohesive energies of 22 transition metals missed by 0.4 eV per atom on average, and a compound carries its elements' errors in proportion.", "The states at the Fermi level are averaged over about 0.1 eV.", "A label such as W1 counts that element's sites, in the structure's order.", "Our list of phases has no other structure of this formula, so none was compared."], "values": {"formation_energy_eV_per_atom": -0.249, "energy_above_hull_meV_per_atom": 95, "cohesive_energy_eV_per_atom": 6.9, "band_gap_eV": 0.0, "states_at_fermi_level_per_eV_per_atom": 0.28, "unenhanced_sommerfeld_coefficient_mJ_per_K2_per_mol_of_atoms": 0.66, "density_g_per_cm3": 14.83, "volume_Å3_per_atom": 11.04, "magnetic_order": "none", "formation_energy_with_spin_orbit_eV_per_atom": -0.231, "band_gap_with_spin_orbit_eV": 0.0, "states_at_fermi_level_with_spin_orbit_per_eV_per_atom": 0.29, "dimensions_of_bonding": 3, "is_polar": false, "nearest_neighbours_Å": {"B–B": 1.81, "Pd–B": 2.21, "W–B": 2.29}, "neighbours": {"W1": "7 B (4 at 2.36, 2 at 2.41 and 1 at 2.52 Å), 2 Pd at 2.79 Å and 8 W (2 at 2.87, 4 at 2.89 and 2 at 3.21 Å)", "W2": "6 B (4 at 2.29, 1 at 2.69 and 1 at 2.75 Å), 3 Pd (2 at 2.77 and 1 at 2.78 Å) and 8 W at 2.87 to 3.21 Å", "Pd": "4 B at 2.21 Å and 8 W (4 at 2.77, 2 at 2.78 and 2 at 2.79 Å)", "B1": "2 B at 1.81 Å (114° apart) and 7 W (4 at 2.29, 2 at 2.41 and 1 at 2.52 Å)", "B2": "1 B at 1.81 Å, 2 Pd at 2.21 Å and 6 W (4 at 2.29 to 2.36 and 2 at 2.69 to 2.75 Å)"}, "shortest_distances_of_other_pairs_Å": {"Pd–Pd": 3.21}, "lowest_mixture_of_other_formulas": [{"formula": "WB", "space_group": "I4_1/amd", "share_of_atoms": 0.743, "formation_energy_eV_per_atom": -0.379, "structure_is_from": "the Materials Project"}, {"formula": "Pd5B", "space_group": "P2_1/c", "share_of_atoms": 0.171, "formation_energy_eV_per_atom": -0.226, "structure_is_from": "the Materials Project"}, {"formula": "W2B", "space_group": "I4/mcm", "share_of_atoms": 0.086, "formation_energy_eV_per_atom": -0.266, "structure_is_from": "the Materials Project"}], "energy_above_that_mixture_meV_per_atom": 95}, "structure": {"cell": {"a": 3.212, "b": 8.641, "c": 11.143}, "sites": [["W", "4c", 0, 0.0022, 0.25], ["W", "8f", 0, 0.2851, 0.1157], ["Pd", "4a", 0, 0, 0], ["B", "4c", 0, 0.7104, 0.25], ["B", "8f", 0, 0.4031, 0.6134]], "relaxed_in": "r²SCAN", "before_relaxation": {"source": "a guess, made by putting other elements into another crystal's structure, and relaxing or resizing it with learned potentials", "space_group": "Cmcm", "cell": {"a": 3.205, "b": 8.603, "c": 11.129}, "sites": [["W", "4c", 0, 0.003, 0.25], ["W", "8f", 0, 0.285, 0.1142], ["Pd", "4a", 0, 0, 0], ["B", "4c", 0, 0.7131, 0.25], ["B", "8f", 0, 0.4021, 0.6155]]}}, "notes_on_the_results": {"notes": ["The formation energy is relative to bcc W, fcc Pd (ferromagnetic in r²SCAN, unlike the real metal; the moments lower that metal by about 10 meV per Pd atom) and α-rhombohedral B.", "The relaxed crystal is itself among the listed phases, one built by analogy with a form of W₃NiB₃.", "No lower state came from starting with parallel spins.", "Its electrons could fill whole bands, but these overlap the next by at least 1.33 eV."]}, "run_times": {"relaxation_and_ground_state": ["The learned potential PET-MAD, first guess at the structure, which DFT may not use (14 atoms): 11 s on 4 vCPUs (Intel Xeon).", "Our DFT code, r²SCAN single point, 4 runs (14 atoms): from 13 s (54 k-points, spin-polarised) to 18 s (192 k-points, spin-polarised, light settings) on 4 vCPUs (AMD EPYC), summing to 60 s.", "Our DFT code, r²SCAN single point (14 atoms, 576 k-points): 14 s on 16 vCPUs (Intel Xeon).", "Our DFT code, r²SCAN relaxation (14 atoms, 288 k-points, 6 steps): 10 s on 16 vCPUs (AMD EPYC).", "Our DFT code, r²SCAN single point with band energies (14 atoms, 288 k-points, bands at 238 k-points): 10 s on 16 vCPUs (AMD EPYC).", "Our DFT code, r²SCAN single point with density of states (14 atoms, 180 k-points, 1,440-point k-mesh for the density of states): 10 s on 16 vCPUs (AMD EPYC).", "Our DFT code, r²SCAN+SOC single point with density of states (14 atoms, 180 k-points, 1,440-point k-mesh for the density of states): 34 s on 16 vCPUs (Intel Xeon).", "Together these used 26 vCPU-minutes."]}}